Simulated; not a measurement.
{"formula": "CaCrSi2O6", "space_group": "Pbca", "property": "orbital make-up of the electronic states", "method": {"name": "r²SCAN+U (U = 1 eV on Cr), with Löwdin's projections of the states", "program": "our DFT code", "known_error": "In our tests on eleven compounds of Cr to Ni, VASP's U, which acts on other orbitals than our DFT code's, gave the d states 1 to 9 points more of the valence edge, in one made the lowest empty state another band's, and moved the d states' centre up by up to 0.4 eV and the anion's p down by up to 0.6 in the five where those were compared, while another choice of orbitals often changes a share by 10 to 60% of itself."}, "notes": ["Our DFT code projects the states on free atoms' orbitals, made orthogonal by Löwdin's method, and our own script averages over energy, so counts and shares are approximate.", "A shell's centre is the mean energy of the middle 80% of its filled states, over all its element's atoms, and its marks are the means around their 10% and 90% points. Its count includes its share of the bonds, so a formally empty shell has one too.", "What a shell has below the lowest energy that is counted, as in the 2s bands of N, O and F, is left out, so its count can be short.", "Energies are from the valence-band top, and states are counted down to −12 eV. A shell may have gaps between its marks, so its centre is a mean and needn't be a level. Weight in a distant band can pull a mark far out, and the centre too.", "The U lowers the filled states of the shell that it acts on and raises the empty ones, so these figures depend on its size.", "The shares of the highest filled and the lowest empty state are means over any states that are degenerate with them. Those within 0.3 eV can differ, since a flatter band nearby can outweigh that state.", "The rest of the states lies in shells that aren't named, such as most elements' outer s, or in no orbital, as between the atoms. At the lowest empty state it is so large that the named shells are a poor description. Most metals' empty p shells aren't projected on, so their neighbours' counts and shares take in part of that weight.", "The empty d shell of Ca is projected on for the shares, and not for the counts.", "The d shell of Ca is wide enough to take in part of the neighbours' states, so its weight in the filled states can be too high.", "The remaining notes are on the crystal's structure and ground state.", "In our tests on oxides, the gap in r²SCAN with a U missed measured ones by 0.5 eV on average, and was about as often too wide as too narrow.", "r²SCAN+U can choose the wrong magnetic order, or give one to a crystal that really has none."], "caution": "The crystal's structure or ground state is in some doubt; see the notes after the results.", "values": {"filled_shells": {"Cr 3d": {"electrons_per_atom": 4.4, "centre_eV": -1.31, "lower_mark_eV": -5.0, "upper_mark_eV": -0.1}, "Si 3p": {"electrons_per_atom": 0.9, "centre_eV": -6.49, "lower_mark_eV": -9.1, "upper_mark_eV": -4.0}, "O 2p": {"electrons_per_atom": 5.2, "centre_eV": -4.74, "lower_mark_eV": -7.9, "upper_mark_eV": -2.9}}, "shares_within_0.3_eV_of_the_valence_band_top_percent": {"Cr 3d": 79, "O 2p": 13, "Si 3p": 1, "the rest": 7}, "shares_within_0.3_eV_of_the_conduction_band_bottom_percent": {"Cr 3d": 68, "O 2p": 14, "Si 3p": 3, "Ca 3d": 1, "the rest": 14}, "shares_of_the_highest_filled_state_percent": {"Cr 3d": 79, "O 2p": 14, "Si 3p": 1, "the rest": 7}, "shares_of_the_lowest_empty_state_percent": {"Cr 3d": 44, "O 2p": 10, "Si 3p": 2, "Ca 3d": 1, "the rest": 43}}, "structure": {"cell": {"a": 5.421, "b": 19.037, "c": 9.592}, "sites": [["Ca", "8c", 0.1138, 0.1238, 0.1468], ["Cr", "8c", 0.1219, 0.1257, 0.527], ["Si", "8c", 0.0767, 0.7225, 0.6705], ["Si", "8c", 0.2603, 0.0186, 0.8369], ["O", "8c", 0.0211, 0.5361, 0.7213], ["O", "8c", 0.0564, 0.6941, 0.1708], ["O", "8c", 0.0723, 0.6851, 0.5211], ["O", "8c", 0.1436, 0.1915, 0.7232], ["O", "8c", 0.1857, 0.5674, 0.9688], ["O", "8c", 0.2622, 0.566, 0.3607]], "relaxed_in": "r²SCAN+U (U = 1 eV on Cr)", "starting_structure": "a calculated one from the Materials Project"}, "ground_state": {"method": "r²SCAN+U", "program": "our DFT code", "energy_above_hull_meV_per_atom": 101, "magnetic_order": "antiferromagnetic", "kind_of_order_is_decided_in_this_method": false}, "notes_on_the_results": {"notes": ["The remaining notes are on the crystal's structure and ground state.", "Another structure of this formula, one from the Materials Project in space group C2/c, lies 23 meV per atom below the crystal.", "The lowest calculated mixture of competing phases rests on the fitted energy of Cr, with which that metal's compounds are usually off by 0.1 eV for each of its atoms, and seldom by over 0.3. Alloys and other metal-rich compounds of Cr are left out in r²SCAN+U, and one of them might lower the mixture.", "The magnetic order is undecided, since the lowest states are too close to rank with confidence.", "The electrons with a U may settle in several states, and this is the lowest that a search found in this cell."]}, "run_times": {"this_property": ["Our DFT code, r²SCAN+U single point with density of states, 2 runs (80 atoms, 45 k-points, 180-point k-mesh for the density of states, spin-polarised): 26 to 34 min each on 16 vCPUs (Intel Xeon).", "Of these, the runs added for the analysis of the shells (methods run: r²SCAN+U) used 9.0 vCPU-hours.", "Of these, the runs added for the analysis of the band edges (methods run: r²SCAN+U) used 6.8 vCPU-hours.", "A calculation may also rest on runs that weren't added for it."]}}